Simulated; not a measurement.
{"fragment": "CH3CHNCH3", "formula": "C3H7N", "face": "θ-CuAl₂(101)", "about": "Part of a network of reactions for the thermal atomic layer deposition of CuAl2 on itself. The slab was cut from the crystal at rev-vdW-DF2's lattice (a = 6.044, c = 4.870 Å), and is 6.3 Å thick, with its lowest 42% of atoms held and Al and Cu outermost. In rev-vdW-DF2 its surface energy is 20% above that of the lowest face that was tried, (001), at chemical potentials midway between those of the film's equilibria with its two neighbouring solids. In rev-vdW-DF2's tests of this slab with Cl, CO and an adatom, a finer k-mesh than the energies' moved an energy of adsorption by up to 0.03 eV (2.5%), a wider cell (where the site was the same) by 0.01 eV (1.1%), and more held layers by 0.11 eV (10.4%), where the percentages are of those energies' mean size. By rev-vdW-DF2's static energies this ending would take up more Al even at the film's Al-poor limit, so a lone fragment here binds to a face that would probably be partly covered. The film is taken to be this form of the crystal, though it may grow in another, or be amorphous.", "method": "Plane-wave PAW DFT. rev-vdW-DF2 made the structures and vibrations, from starts that learned potentials proposed, and r²SCAN+rVV10, optB88-vdW and RPBE are single points on those structures. optB88-vdW is close kin to rev-vdW-DF2, so their agreement shows little, and RPBE has no dispersion, so it binds large fragments too weakly. A star marks what is adsorbed. Each fragment is alone in its cell on a clean face, where a film that grows is crowded and rough. Energies are electronic, with no zero-point energy unless they say so. The slab is Al48Cu24, with its lowest 30 atoms held, in a cell of 1.41 nm² by 22.5 Å, with a dipole correction. Its k-mesh is 2×2 shifted for structures and 3×3 shifted for energies, which are extrapolated from a Gaussian smearing of 0.2 eV. Each energy had a search for lower electronic states. rev-vdW-DF2's also tested for a magnet, and the other methods have spin only where it found one. Free molecules and solids were relaxed in rev-vdW-DF2 too, in cells and meshes of their own, and each method has one cutoff for them and the slab. Atoms count as bonded within 1.22 times the sum of their covalent radii plus 0.1 Å, and hollows of different stacking aren't told apart. Wavenumbers are with the slab held still, so by the reduced mass the stretch of a bond to one of its atoms is too low, by up to about half where that atom is much the lighter.", "search": "The learned potential PET-MAD relaxed 112 starts, which were made by docking it at random sites. It then tried 64 changes to the lowest. Another learned potential relaxed 144 more starts. DFT relaxed 5 of the proposed structures.", "known_errors": ["Against 9 binding energies of H, O and small molecules on Ru, Rh and Ir, derived from measurements, the mean absolute error was 0.33 eV (29% of the mean size) in rev-vdW-DF2, 0.49 (43%) in r²SCAN+rVV10, 0.33 (29%) in optB88-vdW and 0.29 (25%) in RPBE. In rev-vdW-DF2, all of them were too strong. RPBE's error is mostly that of NH₃ and two alkanes, which it binds too weakly or not at all. In rev-vdW-DF2, 7 differences between them of over 0.2 eV (0.61 on average) were 25% off, and 100% had the right sign. So rev-vdW-DF2 missed our pass mark (0.2 eV and 25%, with differences under 50% off and 85% right in sign). Trends between faces are barely tested. No measured case had a halogen, a precursor or a large ligand, or was on Mo or a compound.", "A random 75 early fragments were searched again, about three times as hard and from another seed. In rev-vdW-DF2 that found a state over 0.1 eV lower (3% of a mean formation energy) in 6 of them, by at most 0.8 eV. The larger ones among them had had about 50 to 65 starts on PET-MAD, where later ones have 112."], "adsorption_energy_eV": {"reaction": "CH3CHNCH3(g) → CH3CHNCH3*", "rev-vdW-DF2": -1.35, "r²SCAN+rVV10": -1.51, "optB88-vdW": -1.44, "RPBE": -0.28, "range": "1.23 eV, 107% of their mean size (0.16 eV without RPBE)", "signs": "agree"}, "formation_energy_eV": {"reaction": "3 CH4(g) + NH3(g) → CH3CHNCH3* + 4 H2(g)", "rev-vdW-DF2": 2.11, "r²SCAN+rVV10": 2.39, "optB88-vdW": 1.97, "RPBE": 3.53, "range": "1.56 eV, 62% of their mean size (0.42 eV without RPBE)", "signs": "agree"}, "desorption": {"about": "Whole, by detailed balance with an ideal gas, assuming that every collision sticks with no barrier, on 15 sites a nm². It may react sooner. The adsorbate's atoms vibrate harmonically on a rigid slab, with imaginary modes and those under 50 cm⁻¹ raised to that, which understates the entropy of what is loosely bound.", "°C": [200, 300, 400], "rev-vdW-DF2_zero_point_change_on_adsorbing_eV": 0.05, "free_energy_of_adsorption_at_10_Pa_eV": {"rev-vdW-DF2": [0.06, 0.35, 0.63], "r²SCAN+rVV10": [-0.1, 0.18, 0.47], "optB88-vdW": [-0.03, 0.26, 0.54]}, "log10_rate_constant_per_s": {"rev-vdW-DF2": [4.7, 7.0, 8.7], "r²SCAN+rVV10": [3.0, 5.6, 7.5], "optB88-vdW": [3.7, 6.3, 8.0], "range": [1.7, 1.4, 1.2]}, "unbound_at_this_structure_or_too_weakly_bound_for_a_rate_in": ["RPBE"]}, "in_rev-vdW-DF2": {"bonded": "C to 1 Al; N to 1 Al and 1 Cu", "bonds_to_the_slab_Å": {"C5–Al(s)": [2.02], "N7–Al(s)": [1.92], "N7–Cu(s)": [2.07]}, "own_bonds_Å": {"C1–C5": 1.53, "C5–N7": 1.49, "N7–C8": 1.47}, "bader_charge_e": -1.35, "bader_charges_e": {"C1": 0.01, "C5": -0.31, "N7": -1.31, "C8": 0.3}, "work_function_eV": {"clean": 4.6, "with_it": 4.33}, "d_band_centre_of_the_bonded_atoms_when_clean_eV": -3.3, "largest_move_of_a_slab_atom_Å": 0.64, "wavenumbers_cm-1": "77 143 149 199 229 245 278 313 349 491 590 821 913 972 1032 1059 1094 1108 1165 1284 1349 1387 1417 1424 1442 1452 2826 2883 2907 2951 2963 2973 2988", "poses_and_their_eV_above_it_on_the_structures_mesh": [["C to 1 Al; N to 1 Al and 1 Cu", 0.0], ["C to 1 Al; N to 1 Al and 1 Cu", 0.02], ["N to 1 Al", 0.19]], "structure_Å": "C1 0.00 0.00 2.55; H2 0.48 -0.30 3.50; H3 -0.46 -0.90 2.11; H4 -0.82 0.70 2.80; C5 0.98 0.66 1.58; H6 1.44 1.55 2.08; N7 2.07 -0.24 1.12; C8 2.88 -0.77 2.23; H9 2.31 -1.46 2.86; H10 3.25 0.06 2.85; H11 3.76 -1.31 1.83; Al(s) 0.02 1.30 -0.08; Al(s) 3.05 0.32 -0.44; Cu(s) 1.17 -1.53 -0.23"}, "run_times": ["a search for a fragment's poses with the learned potential PET-MAD (83 atoms): 735 s on 16 vCPUs (Intel Xeon).", "relaxations with a learned potential, and not DFT (83 atoms): 24 s on one shared H100.", "rev-vdW-DF2 relaxation of a slab, 6 runs (72 to 83 atoms): 53 to 297 s each on 16 vCPUs (AMD EPYC, Intel Xeon).", "rev-vdW-DF2 single point on a slab, with a search for lower electronic states, 3 runs (72 to 83 atoms): 18 to 633 s each on 16 vCPUs (AMD EPYC, Intel Xeon).", "r²SCAN+rVV10 single point on a slab, with a search for lower electronic states, 2 runs (72 to 83 atoms): 152 to 155 s each on 16 vCPUs (AMD EPYC, Intel Xeon).", "optB88-vdW single point on a slab, with a search for lower electronic states, 2 runs (72 to 83 atoms): 28 to 57 s each on 16 vCPUs (AMD EPYC).", "RPBE single point on a slab, with a search for lower electronic states, 2 runs (72 to 83 atoms): 21 to 35 s each on 16 vCPUs (AMD EPYC).", "rev-vdW-DF2 force constants of an adsorbate by finite differences in the DFT code, 2 runs (83 atoms): 425 to 654 s each on 16 vCPUs (AMD EPYC, Intel Xeon)."]}